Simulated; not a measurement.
{"formula": "Ge3N4", "space_group": "Fd-3m", "property": "the thermal expansion, the Grüneisen parameter, and the volume and bulk modulus when warm", "method": {"name": "quasi-harmonic phonons, starting from the crystal as relaxed in r²SCAN", "program": "The DFT code; the learned potential PET-OMAD; the learned potential PET-MAD; the learned potential PET-OMat", "settings": {"functional": "r2SCAN", "axes": false}, "run_in": "r²SCAN", "by_quantity": ["bulk modulus: r²SCAN, Reuss's bound at 300 K", "Grüneisen parameter, linear thermal expansion: r²SCAN, quasi-harmonic to first order, at 300 K", "heat capacity: r²SCAN, quasi-harmonic to first order, at constant pressure, with the electrons' part, if any, at 300 K", "mean linear thermal expansion: r²SCAN, quasi-harmonic to first order"], "in_general": "Phonons at a few wavevectors are calculated with the crystal pulled and pushed, after relaxing it in the chosen functional. Grüneisen's relation gives the expansion, at the volume of 0 K. Further anharmonicity and magnetic disorder are left out. For 50 simple crystals at 300 K, PBEsol and r²SCAN were typically 5–10% off measurement, and one time in ten a quarter off (Adachi, 2009; Corruccini and Gniewek, 1961; others). The DFT code gives the forces and stresses. Our own scripts take the compliance and the phonons by finite differences, and sum over the modes. Learned potentials, on structures that they relaxed, usually guide the choice of wavevectors and swelling.", "caveats": ["Learned potentials only chose its wavevectors and screened its stability.", "This first-order formula was chosen here over the full quasi-harmonic one because it matched measured expansions better, and this crystal may have been among those compared."]}, "caution": "Some of these results are doubtful; see the notes after them.", "values": {"mean_linear_thermal_expansion_at_300_K_by_r²SCAN_in_10⁻⁶/K": 5.0, "mean_linear_thermal_expansion_from_300_to_1000_K_by_r²SCAN_in_10⁻⁶/K": 6.6, "mean_Grüneisen_parameter_at_300_K_by_r²SCAN": 1.29, "thermal_pressure_coefficient_at_300_K_by_r²SCAN_in_MPa/K": 3.57, "Reuss_bulk_modulus_at_300_K_by_r²SCAN_in_GPa": "237.6 (and 247.3 at 0 K without vibrations)", "heat_capacity_at_constant_pressure_at_300_K_by_r²SCAN_in_J/(K·mol_of_atoms)": 16.7, "volume_at_300_K_with_vibrations_by_r²SCAN_in_Å³_per_atom": "10.0 (and 9.90 without them)", "mean_linear_thermal_expansion_at_300_K_in_the_full_quasi-harmonic_approximation_by_r²SCAN_in_10⁻⁶/K": 5.1, "share_of_the_positive_part_of_the_expansion_at_300_K_that_modes_with_a_negative_Grüneisen_parameter_cancel_by_r²SCAN_in_%": 0}, "structure": {"origin_choice": 2, "cell": {"a": 8.215}, "sites": [["Ge", "8a", 0.125, 0.125, 0.125], ["Ge", "16d", 0.5, 0.5, 0.5], ["N", "32e", 0.2581, 0.2581, 0.2581]], "relaxed_in": "r²SCAN", "starting_structure": "a calculated one from the Materials Project"}, "notes_on_the_results": {"notes": ["Thermal expansion, quasi-harmonic to first order, in the DFT code with r²SCAN. The phonons are frozen waves at one special wavevector, in a supercell of 28 atoms, with the crystal pulled and pushed by up to 0.8%. The wavevectors were chosen by the learned potentials PET-OMAD and PET-MAD, which give 5.2 and 5.6 × 10⁻⁶/K for the mean coefficient, on structures that the potentials relaxed and DFT didn't. In our tests such a set typically missed a denser one's mean coefficient by 1%, and one time in ten by 4%.", "At 300 K the mean linear coefficient is 5.0 × 10⁻⁶/K. The mean coefficient is 1.3 at 100 K, 3.4 at 200 K, 5.9 at 400 K, 6.4 at 500 K, 7.0 at 700 K, 7.3 at 1000 K and 7.4 at 1300 K, and averages 6.6 from 300 to 1000 K. The modes and the stiffness are kept as at 0 K, so a real crystal's coefficient usually rises further when hot.", "At 300 K the coefficient is the mean Grüneisen parameter, 1.29, times the heat capacity, 2.77 J/(K cm³), over three times the bulk modulus, 239.7 GPa by Reuss's bound, all at the volume that zero-point motion gives at 0 K. The first two multiply to the thermal pressure coefficient, by which the pressure rises at fixed volume: 3.57 MPa/K. The full quasi-harmonic approximation, which lets the crystal soften as it swells and here, as a simplification, takes each frequency as a straight line in the strain, gives 5.1 × 10⁻⁶/K, and in insulators tends to overshoot.", "The lowest third of the modes, at 219 cm⁻¹ on average and with 94% of their kinetic energy on Ge, have a Grüneisen parameter of 1.23, and add 2.2 × 10⁻⁶/K to the mean coefficient. For the middle third (70% on N, and so perhaps on both sides of a gap in the spectrum) those are 1.27 and 1.6, and for the highest (699 cm⁻¹, 96% on N) 1.45 and 1.2. In our test, a finer set of wavevectors typically moved such a parameter by under 0.1, but by up to 0.4, and a frequency by up to 6%. No mode at these wavevectors has a negative Grüneisen parameter.", "Zero-point motion changes the static crystal's volume by +0.78%, and warming to 300 K by a further +0.21%, which makes 10.00 Å³ per atom. That takes the bulk modulus from the static crystal's 247.3 GPa to 237.6. The heat capacity at 300 K is 16.6 J/(K·mol of atoms) at constant volume, and 16.7 at constant pressure.", "The calculated modes' frequencies follow, in cm⁻¹ at the volume of 0 K, with each one's Grüneisen parameter under an even pressure in brackets. At X: 2 × 156 (1.25), 2 × 176 (0.55), 2 × 206 (1.61), 2 × 224 (1.21), 2 × 231 (1.18), 2 × 261 (1.75), 2 × 277 (1.11), 2 × 322 (1.53), 2 × 358 (1.17), 2 × 469 (1.05), 2 × 497 (1.24), 2 × 523 (1.37), 2 × 541 (1.23), 2 × 595 (1.25), 2 × 622 (1.15), 2 × 658 (1.13), 2 × 663 (1.88), 2 × 667 (1.85), 2 × 679 (1.12), 2 × 768 (1.59), 2 × 836 (1.54).", "In DFT the crystal is stable at the wavevectors that were calculated, near the volume that zero-point motion gives it, and hasn't been tested elsewhere. It is stable throughout the zone in the learned potentials PET-OMAD, PET-MAD and PET-OMat, on structures that the potentials relaxed and DFT didn't. Left out are defects, melting and other changes of phase, and any anharmonicity beyond the modes' shift with strain."], "on_the_method": {"caveats": ["The wavevectors were chosen by the learned potentials PET-OMAD and PET-MAD, which give 5.2 and 5.6 × 10⁻⁶/K for the mean coefficient, on structures that the potentials relaxed and DFT didn't. In our tests such a set typically missed a denser one's mean coefficient by 1%, and one time in ten by 4%.", "For the middle third (70% on N, and so perhaps on both sides of a gap in the spectrum) those are 1.27 and 1.6, and for the highest (699 cm⁻¹, 96% on N) 1.45 and 1.2. In our test, a finer set of wavevectors typically moved such a parameter by under 0.1, but by up to 0.4, and a frequency by up to 6%."]}}, "run_times": {"this_calculation": ["The learned potential PET-OMAD, relaxation, and quasi-harmonic phonons in supercells (14-atom unit cell): 84 s on 4 vCPUs (AMD EPYC).", "The learned potential PET-MAD, relaxation, and quasi-harmonic phonons in supercells (14-atom unit cell): 82 s on 4 vCPUs (AMD EPYC).", "The learned potential PET-OMat, relaxation, and quasi-harmonic phonons in supercells (14-atom unit cell): 80 s on 4 vCPUs (AMD EPYC).", "r²SCAN single point, 8 runs (14 atoms, 6×6×6 k-mesh): 6 to 12 s each on 4 vCPUs (AMD EPYC), summing to 65 s.", "r²SCAN single point, 8 runs (28 atoms, 60 k-points): 10 to 59 s each on 16 vCPUs, summing to 3.8 min.", "Together these used 81 vCPU-minutes."]}}